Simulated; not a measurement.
{"fragment": "Co(CO)3(NO)", "formula": "CoC3NO4", "covered_by": "CH3CH(CH2)CH3*, 2 in the cell, or 2.2 a nm²", "abbreviations": {"CH3CH(CH2)CH3": "isobutyl, C4H9"}, "face": "CoAl(110)", "about": "Part of a network of reactions for the thermal atomic layer deposition of CoAl on itself. The slab was cut from the crystal at rev-vdW-DF2's lattice (a = 2.839 Å), and is 6.2 Å thick, with its lowest 50% of atoms held and Al and Co outermost. It's the face that NiAl and RhAl have lowest in rev-vdW-DF2, and its surface energy is 5% above that of CoAl's own lowest, (210), at the middle of the film's range of chemical potentials. In rev-vdW-DF2's tests of this slab with Cl, CO and an adatom, a finer k-mesh than the energies' moved an energy of adsorption by up to 0.02 eV (0.8%), a wider cell (where the site was the same) by 0.006 eV (0.3%), and more held layers by 0.04 eV (1.9%), where the percentages are of those energies' mean size. The clean slab has no moment in rev-vdW-DF2, but r²SCAN+rVV10 has a magnetic state that is 41 meV an atom lower, which isn't used.", "method": "Plane-wave PAW DFT in our DFT code. rev-vdW-DF2 made the structures and vibrations, from starts that learned potentials proposed, and r²SCAN+rVV10, optB88-vdW and RPBE are single points on those structures. optB88-vdW is close kin to rev-vdW-DF2, so their agreement shows little. RPBE has no dispersion, so it binds large fragments too weakly, to the slab and to each other. A star marks what is adsorbed. Energies are electronic, with no zero-point energy unless they say so. PET-MAD ran with D3 dispersion. The slab is Al32Co32, with its lowest 32 atoms held, in a cell of 0.91 nm² by 25 Å, with a dipole correction. Its k-mesh is 2×2 shifted for structures and 3×3 shifted for energies, which are extrapolated from a Gaussian smearing of 0.2 eV. Each energy had a search for lower electronic states. rev-vdW-DF2's also tested for a magnet, and the other methods have spin only where it found one. In a bond or a structure the slab's atoms are marked (s) and the layer's (l), and z is from the slab's highest atom under the layer alone. Atoms count as bonded within 1.22 times the sum of their covalent radii plus 0.1 Å, and hollows of different stacking aren't told apart. Wavenumbers are with the slab held still, so by the reduced mass the stretch of a bond to one of its atoms is too low, by up to about half where that atom is much the lighter. The layer is held still too, so the stretch of a heavy atom's bond to one of its light atoms can be several times too low. The layer's copies are spectators, and whatever the equation names is added to them. Every structure has that same count, which stay whole on the slab but are arranged anew, and its energy is taken against the layer alone, as its own search arranged it, which needn't be the lowest way. What is added can squeeze the spectators into the rest of a small cell, which can cost more than on a wide face at this coverage. Only a metal atom that is added, bare or in a complex, may bond to spectators, and not if one of its ligands is their like. Any other bond to one counts as another species, and so as another step. Whether such a layer would form, or last at a process's temperature, isn't tested here.", "the_layer_alone_in_rev-vdW-DF2": {"copies_by_their_bonds": {"C to 1 Al and 2 Co": 2}}, "known_errors": ["Against 9 binding energies of H, O and small molecules on Ru, Rh and Ir, derived from measurements, the mean absolute error was 0.33 eV (29% of the mean size) in rev-vdW-DF2, 0.49 (43%) in r²SCAN+rVV10, 0.33 (29%) in optB88-vdW and 0.29 (25%) in RPBE. In rev-vdW-DF2, all of them were too strong. RPBE's error is mostly that of NH₃ and two alkanes, which it binds too weakly or not at all. In rev-vdW-DF2, 7 differences between them of over 0.2 eV (0.61 on average) were 25% off, and 100% had the right sign. So rev-vdW-DF2 missed our pass mark (0.2 eV and 25%, with differences under 50% off and 85% right in sign). Trends between faces are barely tested. No measured case had a halogen, a precursor or a large ligand, or was on Mo or a compound.", "In all 26 whole reactions that were checked against tabulated enthalpies (of metal halides, carbonyls and RuO₄), all four methods put the way from the gaseous precursor to the film too far uphill, by a mean 1.6 to 1.9 eV a molecule (47% to 57% of the mean size). Their spread doesn't show this error, and how it's shared among the steps is unknown.", "That check is of clean faces. Among spectators only two values were checked, water's binding among O on Ru and CO's barrier to burning among O on Rh (with 0.44 of a layer, against the measured 0.5), and the mean absolute error was 0.18 eV (20% of the mean size) in rev-vdW-DF2, 0.33 (37%) in r²SCAN+rVV10, 0.18 (21%) in optB88-vdW and 0.27 (30%) in RPBE. These are too few for a pass.", "A lower arrangement may exist. A fragment that is no step's reactant has seldom had such a start.", "Of 161 random states and tops on covered faces, a search twice as long from another seed found one lower by over 0.1 eV for 29 (18%), by 1.12 eV at most, and only a higher one for 25. It found one for 1 of the 2 that had none.", "In 14 random cases with no spin in the narrower cells, VASP's r²SCAN+rVV10 gave the saddles' heights over their two ends within 0.008 eV of this program's on average (1.0% of their mean size), and 0.04 eV at worst."], "search": "The learned potential PET-MAD relaxed 56 starts, and then 32 changes to the lowest. The starts brought the free molecule down onto the layer or into a hole in it, or took its poses from the clean face, so a lower form may lie behind a barrier. Some were set aside, as it broke up (9 starts). Another learned potential relaxed the lowest again. DFT relaxed 5 of the proposed structures.", "reaction": "Co(CO)3(NO)(g) → Co(CO)3(NO)*", "its_energy_eV": {"covered": {"rev-vdW-DF2": -2.9, "r²SCAN+rVV10": -3.37, "optB88-vdW": -2.97, "RPBE": -0.75, "range": "2.62 eV, 105% of their mean size (0.47 eV without RPBE)", "signs": "agree"}}, "entrance": "PET-MAD pressed the molecule through the layer onto the slab and lifted it off in several ways, and DFT relaxed only the highest point of the lowest one or two, with the height of its centre held and springs that keep its bonds from stretching far, which can raise it. A point whose layer then moved by over 0.8 Å is passed over, so the easiest way in may be lower. It lay 6.5 Å from the slab, and at -0.15 eV against the free molecule in rev-vdW-DF2. So no clear barrier over the gas was seen, but the potential may hide one further in. The layer moved by up to 0.3 Å in that relaxation, so a point further in may lie higher.", "in_rev-vdW-DF2": {"bonded": "Co to 2 Al and 2 Co; C to 1 Al and 1 Co; O to 1 Al (×2); N to 1 Al and 1 Co", "bonds_to_the_slab_Å": {"Co1–Co(s)": [2.61, 2.63], "Co1–Al(s)": [2.88, 2.9], "C6–Co(s)": [1.8], "C6–Al(s)": [2.34], "O7–Al(s)": [2.09], "N8–Co(s)": [1.73], "N8–Al(s)": [2.4], "O9–Al(s)": [1.99]}, "own_bonds_Å": {"Co1–C2": 1.77, "C2–O3": 1.16, "Co1–C4": 1.77, "C4–O5": 1.16, "Co1–C6": 1.9, "C6–O7": 1.25, "Co1–N8": 1.86, "N8–O9": 1.29}, "bader_charge_e": -1.84, "bader_charges_e": {"Co1": 0.54, "C2": 0.91, "O3": -1.13, "C4": 0.91, "O5": -1.13, "C6": 0.37, "O7": -1.24, "N8": -0.36, "O9": -0.71}, "work_function_eV": {"the_layer_alone": 3.95, "with_it": 4.54}, "to_the_nearest_spectators_Å": ["O9–H(l) 2.48", "O7–H(l) 2.54"], "structure_Å": "Co1 0.00 0.00 2.06; C2 -0.82 1.12 3.16; O3 -1.24 1.80 3.99; C4 0.68 -1.20 3.16; O5 1.03 -1.96 3.96; C6 -1.55 -0.98 1.54; O7 -2.67 -1.20 2.05; N8 1.49 0.97 1.51; O9 2.71 1.09 1.94; Al(s) -1.56 1.15 -0.08; Al(s) 1.57 -1.14 -0.10; Co(s) 0.86 1.29 -0.07; Co(s) -0.84 -1.22 -0.09; Al(s) -3.36 -1.13 0.07; Al(s) 3.40 1.15 0.07; H(l) 4.68 1.19 3.44; H(l) -4.74 -1.22 3.51"}, "notes": ["So that value says nothing of the layer's effect, and isn't given."], "doubts": ["Some of these results are doubtful; see the notes after them."], "notes_on_the_results": {"doubts": ["In rev-vdW-DF2 3 of 5 starts of Co(CO)3(NO)* didn't stay as they were. The lowest of those became CoN(CO)2* + CO* + O*, 2.78 eV below the given state, which may be short-lived.", "On PET-MAD 9 of 56 starts of Co(CO)3(NO)* broke up, so it may split where it reaches the slab, as most of those starts put it in a ready hole in the layer. Its state is only the lowest that stayed whole."]}, "run_times": ["a search for a fragment's layers with the learned potential PET-MAD (142 atoms): 4,165 s on 16 vCPUs (AMD EPYC).", "anneals by molecular dynamics, and relaxations with a learned potential, and not DFT (90 atoms): 176 s on one shared H100.", "relaxations with a learned potential, and not DFT, 2 runs (90 to 99 atoms): 3 s each on one shared H100.", "rev-vdW-DF2 relaxation of a slab in our DFT code, 9 runs (90 to 99 atoms): 65 to 644 s each on 16 vCPUs (AMD EPYC, Intel Xeon).", "rev-vdW-DF2 single point on a slab in our DFT code, with a search for lower electronic states, 6 runs (90 to 99 atoms): 23 to 743 s each on 16 vCPUs (AMD EPYC, Intel Xeon).", "a search for a fragment's poses with the learned potential PET-MAD (73 atoms): 1,857 s on 16 vCPUs (AMD EPYC).", "a search for a fragment's poses among spectators with the learned potential PET-MAD (99 atoms): 1,095 s on 16 vCPUs (AMD EPYC).", "r²SCAN+rVV10 single point on a slab in our DFT code, with a search for lower electronic states, 4 runs (90 to 99 atoms): 110 to 329 s each on 16 vCPUs (AMD EPYC, Intel Xeon).", "optB88-vdW single point on a slab in our DFT code, with a search for lower electronic states, 4 runs (90 to 99 atoms): 43 to 86 s each on 16 vCPUs (AMD EPYC, Intel Xeon).", "RPBE single point on a slab in our DFT code, with a search for lower electronic states, 4 runs (90 to 99 atoms): 25 to 104 s each on 16 vCPUs (AMD EPYC, Intel Xeon).", "rev-vdW-DF2 force constants of an adsorbate by finite differences in our DFT code, 2 runs (99 atoms): 234 to 337 s each on 16 vCPUs (AMD EPYC).", "rev-vdW-DF2 relaxation with a molecule's height held in our DFT code, with the learned potential PET-MAD choosing the steps, 2 runs (99 atoms): 125 to 163 s each on 16 vCPUs (AMD EPYC)."]}